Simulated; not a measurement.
{"formula": "ScAg8", "space_group": "I4/mmm", "property": "Bader charges", "method": {"name": "r²SCAN, with Bader's analysis of the density", "program": "our DFT code", "known_error": "In our tests on over 100 crystals, our DFT code's and VASP's mean charges of an element differed by 0.01 e in the median, and by about 0.3 e at most, in perchlorates, where our DFT code's match a calculation with all the electrons."}, "notes": ["Sites are numbered by element in the order of the structure's list, and are given only where an element's atoms differ by 0.05 e or more.", "A Bader charge is not an oxidation state: in a salt it's usually smaller, and in an alloy it also counts how the atoms share the space.", "Our own script averages the atoms' charges, and gives any maximum of the density on a bond between two like atoms of a non-metal or metalloid to those atoms.", "Electrons between the atoms, as in an electride, count as an atom's unless the density has a maximum there."], "caution": "The crystal's structure or ground state is in some doubt; see the notes after the results.", "values": {"mean_charges_e": {"Sc": 1.63, "Ag": -0.2}, "charges_of_unlike_sites_e": {"Ag1": -0.27, "Ag2": -0.13}, "mean_basin_volumes_Å3": {"Sc": 11.2, "Ag": 18.5}}, "structure": {"cell": {"a": 8.753, "c": 4.161}, "sites": [["Sc", "2a", 0, 0, 0], ["Ag", "8h", 0.3324, 0.3324, 0], ["Ag", "8i", 0.3341, 0, 0]], "relaxed_in": "r²SCAN", "starting_structure": "a calculated one from the Alexandria database"}, "ground_state": {"method": "r²SCAN", "program": "our DFT code", "energy_above_hull_meV_per_atom": 56, "magnetic_order": "none"}, "notes_on_the_results": {"notes": ["The remaining notes are on the crystal's structure and ground state.", "The crystal's relaxation moved far from the starting structure."]}, "run_times": {"this_property": ["Our DFT code, r²SCAN single point with Bader charges (9 atoms, 648 k-points): 35 s on 4 vCPUs (Intel Xeon)."]}}